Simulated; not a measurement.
{"formula": "K2ReF8", "space_group": "Pnma", "property": "a calculation that gave no result", "of": {"calculation": "magnetocrystalline anisotropy", "settings": {"functional": "r2SCAN", "self-consistent": true}}, "method": {"name": "magnetocrystalline anisotropy, for the crystal as relaxed in r²SCAN", "program": "dft"}, "notes": ["The remaining notes are on the crystal's structure and ground state.", "The magnetic orders were compared without spin–orbit coupling, which is strong on Re, and can change which is lowest.", "r²SCAN can choose the wrong magnetic order, or give one to a crystal that really has none."], "caution": "The crystal's structure or ground state is in some doubt; see the notes after the results.", "structure": {"cell": {"a": 8.622, "b": 5.846, "c": 12.44}, "sites": [["K", "4c", 0.0519, 0.25, 0.2103], ["K", "4c", 0.17, 0.25, 0.56], ["Re", "4c", 0.2148, 0.25, 0.8778], ["F", "4c", -0.0022, 0.25, 0.839], ["F", "4c", 0.2657, 0.25, 0.0309], ["F", "8d", 0.1047, 0.549, 0.3872], ["F", "8d", 0.1303, 0.5264, 0.9352], ["F", "8d", 0.2064, 0.0484, 0.7526]], "relaxed_in": "r²SCAN", "starting_structure": "a measured one from the Crystallography Open Database"}, "ground_state": {"method": "r²SCAN", "program": "dft", "energy_above_hull_meV_per_atom": 0, "magnetic_order": "ferromagnetic", "kind_of_order_is_decided_in_this_method": false}, "notes_on_the_results": {"notes": ["The anisotropy is not settled, since in a self-consistent run the spins cant by 44°, so that the order is no longer collinear. The finest k-mesh has 16 points, with a smearing of 0.05 eV.", "The remaining notes are on the crystal's structure and ground state.", "The magnetic order is undecided, since the lowest states are too close to rank with confidence.", "The gap depends on the order: in r²SCAN and on the same k-points, another state, with opposed spins and no net moment, has a gap that is 0.07 eV wider.", "Without a U, the gap in r²SCAN of a compound with moments on an open d shell can be several times too narrow."]}, "run_times": {"this_calculation": ["r²SCAN single point with force-theorem magnetic anisotropy, stopped by an error (44 atoms, 16 k-points, spin-polarised): 72 s on 16 vCPUs (AMD EPYC).", "r²SCAN single point (44 atoms, 16 k-points, spin-polarised): 46 s on 16 vCPUs (AMD EPYC).", "pymatgen, Ewald sums of magnetic dipoles: 1 s on 4 vCPUs (AMD EPYC).", "r²SCAN+SOC single point, 4 runs (44 atoms, 16 k-points): 3.1 to 41 min each on 16 vCPUs (AMD EPYC), summing to 51 min.", "Together these used 14 vCPU-hours."]}}